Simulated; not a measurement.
{"formula": "CaVCl4", "space_group": "C2/m", "property": "band gap", "method": {"name": "HSE06, without phonons or spin–orbit coupling", "program": "dft", "known_error": "In our tests on 44 magnetic insulators of 3d metals, HSE06 missed the measured gap, mostly an edge of absorption, by 0.7 eV on average, and was usually too wide."}, "notes": ["The least direct gap is taken within one spin.", "HSE06's band edges were sought on its k-mesh, at points where the ground state's bands lie at or near their edges, and where its own levels pointed to a narrower gap. So a place that symmetry doesn't fix is usually taken from those bands, and is only rough.", "Excitations within a partly filled d shell can absorb light far below this gap.", "Coordinates of k are in the reciprocal axes of the conventional cell.", "The remaining notes are on the crystal's structure and ground state.", "r²SCAN+U+rVV10 can choose the wrong magnetic order, or give one to a crystal that really has none."], "caution": "The crystal's structure or ground state is in some doubt; see the notes after the results.", "values": {"band_gap_eV": 4.1, "gap_type": "indirect, but nearly direct", "valence_top_at": "zone-boundary point k = (0, 0, 0.5)", "conduction_bottom_at": "near k = (1.04, 0.25, −0.21)", "least_direct_gap_eV": 4.11, "least_direct_gap_at": "zone-boundary point k = (0, 0, 0.5)", "sizes_of_the_largest_moments_within_atomic_spheres_μB": {"V": 2.52}}, "structure": {"cell": {"a": 13.333, "b": 3.827, "c": 6.638, "beta": 119.73}, "sites": [["Ca", "2a", 0, 0, 0], ["V", "2d", 0, 0.5, 0.5], ["Cl", "4i", 0.119, 0, 0.4745], ["Cl", "4i", 0.3777, 0, 0.068]], "relaxed_in": "r²SCAN+U+rVV10 (U = 1 eV on V)", "starting_structure": "a calculated one from the Alexandria database"}, "ground_state": {"method": "r²SCAN+U+rVV10", "program": "dft", "energy_above_hull_meV_per_atom": 41, "band_gap_eV": 3.01, "magnetic_order": "ferromagnetic", "kind_of_order_is_decided_in_this_method": false}, "notes_on_the_results": {"notes": ["Both edges belong to the majority spin.", "The remaining notes are on the crystal's structure and ground state.", "The magnetic order is undecided, since the lowest states are too close to rank with confidence.", "The gap depends on the order: in r²SCAN+U+rVV10 and on the same k-points, another state, with opposed spins and no net moment, has a gap that is 0.15 eV wider."]}, "run_times": {"this_property": ["HSE06 single point with band energies (6 atoms, 45 k-points, bands at 8 k-points, spin-polarised): 13 s on 16 vCPUs (Intel Xeon)."]}}